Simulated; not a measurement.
{"formula": "BiFeO4", "space_group": "I4_1/a", "property": "Bader charges", "method": {"name": "r²SCAN+U (U = 2.5 eV on Fe), with Bader's analysis of the density", "program": "our DFT code", "known_error": "In our tests on over 100 crystals, our DFT code's and VASP's mean charges of an element differed by 0.01 e in the median, and by about 0.3 e at most, in perchlorates, where our DFT code's match a calculation with all the electrons."}, "notes": ["A Bader charge is not an oxidation state: in a salt it's usually smaller, and in an alloy it also counts how the atoms share the space.", "Our own script averages the atoms' charges, and gives any maximum of the density on a bond between two like atoms of a non-metal or metalloid to those atoms.", "The values leave out spin–orbit coupling.", "The remaining notes are on the crystal's structure and ground state.", "In our tests on oxides, the gap in r²SCAN with a U missed measured ones by 0.5 eV on average, and was about as often too wide as too narrow.", "r²SCAN+U can choose the wrong magnetic order, or give one to a crystal that really has none."], "caution": "The crystal's structure or ground state is in some doubt; see the notes after the results.", "structure": {"origin_choice": 2, "cell": {"a": 5.026, "c": 10.91}, "sites": [["Bi", "4a", 0, 0.25, 0.125], ["Fe", "4b", 0, 0.25, 0.625], ["O", "16f", 0.2024, 0.014, 0.2911]], "relaxed_in": "r²SCAN+U (U = 2.5 eV on Fe)", "starting_structure": "a calculated one from the Alexandria database"}, "values": {"mean_charges_e": {"Bi": 2.6, "Fe": 1.92, "O": -1.13}, "mean_basin_volumes_Å3": {"Bi": 12.3, "Fe": 8.3, "O": 12.1}}, "ground_state": {"method": "r²SCAN+U", "program": "our DFT code", "energy_above_hull_meV_per_atom": 126, "magnetic_order": "antiferromagnetic"}, "notes_on_the_results": {"notes": ["The remaining notes are on the crystal's structure and ground state.", "Another structure of this formula, one built by analogy with a form of FeSbO₄, in space group Cmmm, lies 85 meV per atom below the crystal."]}, "run_times": {"this_property": ["Our DFT code, r²SCAN+U single point with Bader charges (12 atoms, 288 k-points, spin-polarised): 78 s on 4 vCPUs (AMD EPYC)."]}}